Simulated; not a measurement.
{"series": "on α-cristobalite SiO₂(101) with 4.9 single silanols per nm²: first MEt₃ binds at O–H and loses Et as C₂H₆; then H₂O replaces the grafted group's Et with OH, releasing C₂H₆; and in this step H₂O replaces the grafted group's Et with OH, releasing C₂H₆", "what_changes": "the central atom M", "about": "These values are gathered from the members' own records, and the series may have further members that aren't given here. A pair of members is compared in the methods that have both. The methods disagree on it if two put it in opposite orders, each by more than any stated margin, and it's otherwise too close to tell if one is within that margin. Signs are counted likewise. A percentage is null where the mean size is within the margin. Agreement between methods doesn't show that they're right.", "quantities": [{"quantity": "the barrier from the lowest earlier minimum on the surface to the saddle, in eV", "methods_and_checks": ["Plane-wave PAW DFT on slabs in VASP 6.6.1, with no zero-point terms. A learned potential proposed the structures, r²SCAN+rVV10 converged them, and any other method is a single point on those. This sort of step missed our check against measurements. Against 4 measured apparent activation energies, of silanes with silica's OH and of water with Al–CH₃, with zero-point terms added, r²SCAN+rVV10 was off by 0.27 eV on average (31% of their mean size), and too low in 2. On the same structures the error was 0.26 eV (30%) in HSE06-D3(BJ), 0.28 eV (33%) in rev-vdW-DF2, 0.48 eV (56%) in RPBE. Of 5 differences over 0.3 eV between those cases, r²SCAN+rVV10 had the right sign in 3, and was off by 0.45 eV (55%) on average. One reference was measured in supercritical CO₂, and one is our slope through two measured rates. No barrier of a metal precursor, or on a nitride, was checked. As a rough test of energies, one molecule's ligand exchanges in r²SCAN+rVV10 released this share of a whole cycle's measured heat, which includes the film's condensation: 72% for Al₂O₃. These checks, and any counts of repeated searches, are from calculations in our DFT code, another code. On our DFT code's structures for 81 cases, VASP's barriers and energies differed from that code's by a mean 0.016 eV in r²SCAN+rVV10 (1.4% of their mean size), by 0.009 eV or less in HSE06-D3(BJ) and RPBE (under 1%), and by 0.031 eV in rev-vdW-DF2 (3%). In the 38 quickest of 64 cases that were repeated whole, r²SCAN+rVV10's values differed by a median 0.013 eV (1%). But three of those searches ended with another path or site, and had values up to fourfold, or 1.5 eV, apart. RPBE has no dispersion term, so can put a state that dispersion binds, as it does a large adsorbed molecule, far too high. The methods' agreement is therefore also counted without it. A value “on a cluster” is a hybrid's on the slab, corrected to the named method on a cluster that is cut from it, and so isn't independent of that hybrid's."], "members": [{"member": "Al", "r²SCAN+rVV10": 1.3, "CCSD(T) on a cluster": 1.56, "HSE06-D3(BJ)": 1.42, "rev-vdW-DF2": 1.3, "RPBE": 1.46, "ωB97M-V on a cluster": 1.53}, {"member": "Ga", "note": "Its own record lists a doubt.", "r²SCAN+rVV10": 1.87, "CCSD(T) on a cluster": 2.12, "HSE06-D3(BJ)": 1.97, "rev-vdW-DF2": 1.83, "RPBE": 2.04, "ωB97M-V on a cluster": 2.1}], "agreement": {"margin": 0.03, "all methods but CCSD(T) on a cluster and RPBE and ωB97M-V on a cluster": {"on_each_member's_sign": {"agree": 2, "disagree": 0}, "on_each_pair's_order": {"agree": 1, "disagree": 0}}, "all methods": {"on_each_member's_sign": {"agree": 2, "disagree": 0}, "on_each_pair's_order": {"agree": 1, "disagree": 0}}, "HSE06-D3(BJ) against r²SCAN+rVV10": {"on_each_member's_sign": {"agree": 2, "disagree": 0}, "on_each_pair's_order": {"agree": 1, "disagree": 0}, "mean_difference": 0.11, "mean_absolute_difference_as_percent_of_the_mean_size": 6.9, "mean_absolute_difference_in_changes_between_members_as_percent_of_their_mean_size": 3.5}, "rev-vdW-DF2 against r²SCAN+rVV10": {"on_each_member's_sign": {"agree": 2, "disagree": 0}, "on_each_pair's_order": {"agree": 1, "disagree": 0}, "mean_difference": -0.02, "mean_absolute_difference_as_percent_of_the_mean_size": 1.3, "mean_absolute_difference_in_changes_between_members_as_percent_of_their_mean_size": 7.0}, "CCSD(T) on a cluster against r²SCAN+rVV10": {"on_each_member's_sign": {"agree": 2, "disagree": 0}, "on_each_pair's_order": {"agree": 1, "disagree": 0}, "mean_difference": 0.255, "mean_absolute_difference_as_percent_of_the_mean_size": 16.1, "mean_absolute_difference_in_changes_between_members_as_percent_of_their_mean_size": 1.8}, "RPBE against r²SCAN+rVV10": {"on_each_member's_sign": {"agree": 2, "disagree": 0}, "on_each_pair's_order": {"agree": 1, "disagree": 0}, "mean_difference": 0.165, "mean_absolute_difference_as_percent_of_the_mean_size": 10.4, "mean_absolute_difference_in_changes_between_members_as_percent_of_their_mean_size": 1.8}, "ωB97M-V on a cluster against r²SCAN+rVV10": {"on_each_member's_sign": {"agree": 2, "disagree": 0}, "on_each_pair's_order": {"agree": 1, "disagree": 0}, "mean_difference": 0.23, "mean_absolute_difference_as_percent_of_the_mean_size": 14.5, "mean_absolute_difference_in_changes_between_members_as_percent_of_their_mean_size": 0.0}}}, {"quantity": "the largest rise on the whole way from the reactants to the products, any desorption included, in eV", "methods_and_checks": ["Plane-wave PAW DFT on slabs in VASP 6.6.1, with no zero-point terms. A learned potential proposed the structures, r²SCAN+rVV10 converged them, and any other method is a single point on those. This sort of step missed our check against measurements. Against 4 measured apparent activation energies, of silanes with silica's OH and of water with Al–CH₃, with zero-point terms added, r²SCAN+rVV10 was off by 0.27 eV on average (31% of their mean size), and too low in 2. On the same structures the error was 0.26 eV (30%) in HSE06-D3(BJ), 0.28 eV (33%) in rev-vdW-DF2, 0.48 eV (56%) in RPBE. Of 5 differences over 0.3 eV between those cases, r²SCAN+rVV10 had the right sign in 3, and was off by 0.45 eV (55%) on average. One reference was measured in supercritical CO₂, and one is our slope through two measured rates. No barrier of a metal precursor, or on a nitride, was checked. As a rough test of energies, one molecule's ligand exchanges in r²SCAN+rVV10 released this share of a whole cycle's measured heat, which includes the film's condensation: 72% for Al₂O₃. These checks, and any counts of repeated searches, are from calculations in our DFT code, another code. On our DFT code's structures for 81 cases, VASP's barriers and energies differed from that code's by a mean 0.016 eV in r²SCAN+rVV10 (1.4% of their mean size), by 0.009 eV or less in HSE06-D3(BJ) and RPBE (under 1%), and by 0.031 eV in rev-vdW-DF2 (3%). In the 38 quickest of 64 cases that were repeated whole, r²SCAN+rVV10's values differed by a median 0.013 eV (1%). But three of those searches ended with another path or site, and had values up to fourfold, or 1.5 eV, apart. RPBE has no dispersion term, so can put a state that dispersion binds, as it does a large adsorbed molecule, far too high. The methods' agreement is therefore also counted without it. A value “on a cluster” is a hybrid's on the slab, corrected to the named method on a cluster that is cut from it, and so isn't independent of that hybrid's."], "members": [{"member": "Al", "r²SCAN+rVV10": 1.3, "CCSD(T) on a cluster": 1.56, "HSE06-D3(BJ)": 1.42, "rev-vdW-DF2": 1.3, "RPBE": 1.46, "ωB97M-V on a cluster": 1.53}, {"member": "Ga", "note": "Its own record lists a doubt.", "r²SCAN+rVV10": 1.87, "CCSD(T) on a cluster": 2.12, "HSE06-D3(BJ)": 1.97, "rev-vdW-DF2": 1.83, "RPBE": 2.04, "ωB97M-V on a cluster": 2.1}], "agreement": {"margin": 0.03, "all methods but CCSD(T) on a cluster and RPBE and ωB97M-V on a cluster": {"on_each_member's_sign": {"agree": 2, "disagree": 0}, "on_each_pair's_order": {"agree": 1, "disagree": 0}}, "all methods": {"on_each_member's_sign": {"agree": 2, "disagree": 0}, "on_each_pair's_order": {"agree": 1, "disagree": 0}}, "HSE06-D3(BJ) against r²SCAN+rVV10": {"on_each_member's_sign": {"agree": 2, "disagree": 0}, "on_each_pair's_order": {"agree": 1, "disagree": 0}, "mean_difference": 0.11, "mean_absolute_difference_as_percent_of_the_mean_size": 6.9, "mean_absolute_difference_in_changes_between_members_as_percent_of_their_mean_size": 3.5}, "rev-vdW-DF2 against r²SCAN+rVV10": {"on_each_member's_sign": {"agree": 2, "disagree": 0}, "on_each_pair's_order": {"agree": 1, "disagree": 0}, "mean_difference": -0.02, "mean_absolute_difference_as_percent_of_the_mean_size": 1.3, "mean_absolute_difference_in_changes_between_members_as_percent_of_their_mean_size": 7.0}, "CCSD(T) on a cluster against r²SCAN+rVV10": {"on_each_member's_sign": {"agree": 2, "disagree": 0}, "on_each_pair's_order": {"agree": 1, "disagree": 0}, "mean_difference": 0.255, "mean_absolute_difference_as_percent_of_the_mean_size": 16.1, "mean_absolute_difference_in_changes_between_members_as_percent_of_their_mean_size": 1.8}, "RPBE against r²SCAN+rVV10": {"on_each_member's_sign": {"agree": 2, "disagree": 0}, "on_each_pair's_order": {"agree": 1, "disagree": 0}, "mean_difference": 0.165, "mean_absolute_difference_as_percent_of_the_mean_size": 10.4, "mean_absolute_difference_in_changes_between_members_as_percent_of_their_mean_size": 1.8}, "ωB97M-V on a cluster against r²SCAN+rVV10": {"on_each_member's_sign": {"agree": 2, "disagree": 0}, "on_each_pair's_order": {"agree": 1, "disagree": 0}, "mean_difference": 0.23, "mean_absolute_difference_as_percent_of_the_mean_size": 14.5, "mean_absolute_difference_in_changes_between_members_as_percent_of_their_mean_size": 0.0}}}, {"quantity": "the saddle's energy from the gas, in eV", "methods_and_checks": ["Plane-wave PAW DFT on slabs in VASP 6.6.1, with no zero-point terms. A learned potential proposed the structures, r²SCAN+rVV10 converged them, and any other method is a single point on those. This sort of step missed our check against measurements. Against 4 measured apparent activation energies, of silanes with silica's OH and of water with Al–CH₃, with zero-point terms added, r²SCAN+rVV10 was off by 0.27 eV on average (31% of their mean size), and too low in 2. On the same structures the error was 0.26 eV (30%) in HSE06-D3(BJ), 0.28 eV (33%) in rev-vdW-DF2, 0.48 eV (56%) in RPBE. Of 5 differences over 0.3 eV between those cases, r²SCAN+rVV10 had the right sign in 3, and was off by 0.45 eV (55%) on average. One reference was measured in supercritical CO₂, and one is our slope through two measured rates. No barrier of a metal precursor, or on a nitride, was checked. As a rough test of energies, one molecule's ligand exchanges in r²SCAN+rVV10 released this share of a whole cycle's measured heat, which includes the film's condensation: 72% for Al₂O₃. These checks, and any counts of repeated searches, are from calculations in our DFT code, another code. On our DFT code's structures for 81 cases, VASP's barriers and energies differed from that code's by a mean 0.016 eV in r²SCAN+rVV10 (1.4% of their mean size), by 0.009 eV or less in HSE06-D3(BJ) and RPBE (under 1%), and by 0.031 eV in rev-vdW-DF2 (3%). In the 38 quickest of 64 cases that were repeated whole, r²SCAN+rVV10's values differed by a median 0.013 eV (1%). But three of those searches ended with another path or site, and had values up to fourfold, or 1.5 eV, apart. RPBE has no dispersion term, so can put a state that dispersion binds, as it does a large adsorbed molecule, far too high. The methods' agreement is therefore also counted without it. A value “on a cluster” is a hybrid's on the slab, corrected to the named method on a cluster that is cut from it, and so isn't independent of that hybrid's."], "members": [{"member": "Al", "r²SCAN+rVV10": 0.19, "CCSD(T) on a cluster": 0.53, "HSE06-D3(BJ)": 0.34, "rev-vdW-DF2": 0.3, "RPBE": 0.65, "ωB97M-V on a cluster": 0.47}, {"member": "Ga", "note": "Its own record lists a doubt.", "r²SCAN+rVV10": 0.84, "CCSD(T) on a cluster": 1.16, "HSE06-D3(BJ)": 0.97, "rev-vdW-DF2": 0.91, "RPBE": 1.37, "ωB97M-V on a cluster": 1.12}], "agreement": {"margin": 0.03, "all methods but CCSD(T) on a cluster and RPBE and ωB97M-V on a cluster": {"on_each_member's_sign": {"agree": 2, "disagree": 0}, "on_each_pair's_order": {"agree": 1, "disagree": 0}}, "all methods": {"on_each_member's_sign": {"agree": 2, "disagree": 0}, "on_each_pair's_order": {"agree": 1, "disagree": 0}}, "HSE06-D3(BJ) against r²SCAN+rVV10": {"on_each_member's_sign": {"agree": 2, "disagree": 0}, "on_each_pair's_order": {"agree": 1, "disagree": 0}, "mean_difference": 0.14, "mean_absolute_difference_as_percent_of_the_mean_size": 27.2, "mean_absolute_difference_in_changes_between_members_as_percent_of_their_mean_size": 3.1}, "rev-vdW-DF2 against r²SCAN+rVV10": {"on_each_member's_sign": {"agree": 2, "disagree": 0}, "on_each_pair's_order": {"agree": 1, "disagree": 0}, "mean_difference": 0.09, "mean_absolute_difference_as_percent_of_the_mean_size": 17.5, "mean_absolute_difference_in_changes_between_members_as_percent_of_their_mean_size": 6.2}, "CCSD(T) on a cluster against r²SCAN+rVV10": {"on_each_member's_sign": {"agree": 2, "disagree": 0}, "on_each_pair's_order": {"agree": 1, "disagree": 0}, "mean_difference": 0.33, "mean_absolute_difference_as_percent_of_the_mean_size": 64.1, "mean_absolute_difference_in_changes_between_members_as_percent_of_their_mean_size": 3.1}, "RPBE against r²SCAN+rVV10": {"on_each_member's_sign": {"agree": 2, "disagree": 0}, "on_each_pair's_order": {"agree": 1, "disagree": 0}, "mean_difference": 0.495, "mean_absolute_difference_as_percent_of_the_mean_size": 96.1, "mean_absolute_difference_in_changes_between_members_as_percent_of_their_mean_size": 10.8}, "ωB97M-V on a cluster against r²SCAN+rVV10": {"on_each_member's_sign": {"agree": 2, "disagree": 0}, "on_each_pair's_order": {"agree": 1, "disagree": 0}, "mean_difference": 0.28, "mean_absolute_difference_as_percent_of_the_mean_size": 54.4, "mean_absolute_difference_in_changes_between_members_as_percent_of_their_mean_size": 0.0}}}, {"quantity": "the adsorption energy, in eV", "methods_and_checks": ["Plane-wave PAW DFT on slabs in VASP 6.6.1, with no zero-point terms. A learned potential proposed the structures, r²SCAN+rVV10 converged them, and any other method is a single point on those. This sort of step missed our check against measurements. Against 4 measured apparent activation energies, of silanes with silica's OH and of water with Al–CH₃, with zero-point terms added, r²SCAN+rVV10 was off by 0.27 eV on average (31% of their mean size), and too low in 2. On the same structures the error was 0.26 eV (30%) in HSE06-D3(BJ), 0.28 eV (33%) in rev-vdW-DF2, 0.48 eV (56%) in RPBE. Of 5 differences over 0.3 eV between those cases, r²SCAN+rVV10 had the right sign in 3, and was off by 0.45 eV (55%) on average. One reference was measured in supercritical CO₂, and one is our slope through two measured rates. No barrier of a metal precursor, or on a nitride, was checked. As a rough test of energies, one molecule's ligand exchanges in r²SCAN+rVV10 released this share of a whole cycle's measured heat, which includes the film's condensation: 72% for Al₂O₃. These checks, and any counts of repeated searches, are from calculations in our DFT code, another code. On our DFT code's structures for 81 cases, VASP's barriers and energies differed from that code's by a mean 0.016 eV in r²SCAN+rVV10 (1.4% of their mean size), by 0.009 eV or less in HSE06-D3(BJ) and RPBE (under 1%), and by 0.031 eV in rev-vdW-DF2 (3%). In the 38 quickest of 64 cases that were repeated whole, r²SCAN+rVV10's values differed by a median 0.013 eV (1%). But three of those searches ended with another path or site, and had values up to fourfold, or 1.5 eV, apart. RPBE has no dispersion term, so can put a state that dispersion binds, as it does a large adsorbed molecule, far too high. The methods' agreement is therefore also counted without it. A value “on a cluster” is a hybrid's on the slab, corrected to the named method on a cluster that is cut from it, and so isn't independent of that hybrid's."], "members": [{"member": "Al", "note": "In its adsorbed state a bond of the surface's own has already changed.", "r²SCAN+rVV10": -1.11, "CCSD(T) on a cluster": -1.03, "HSE06-D3(BJ)": -1.08, "rev-vdW-DF2": -1.01, "RPBE": -0.81, "ωB97M-V on a cluster": -1.06}, {"member": "Ga", "note": "Its own record lists a doubt. In its adsorbed state a bond of the surface's own has already changed.", "r²SCAN+rVV10": -1.02, "CCSD(T) on a cluster": -0.96, "HSE06-D3(BJ)": -1.0, "rev-vdW-DF2": -0.92, "RPBE": -0.68, "ωB97M-V on a cluster": -0.99}], "agreement": {"margin": 0.03, "all methods but CCSD(T) on a cluster and RPBE and ωB97M-V on a cluster": {"on_each_member's_sign": {"agree": 2, "disagree": 0}, "on_each_pair's_order": {"agree": 1, "disagree": 0}}, "all methods": {"on_each_member's_sign": {"agree": 2, "disagree": 0}, "on_each_pair's_order": {"agree": 1, "disagree": 0}}, "HSE06-D3(BJ) against r²SCAN+rVV10": {"on_each_member's_sign": {"agree": 2, "disagree": 0}, "on_each_pair's_order": {"agree": 1, "disagree": 0}, "mean_difference": 0.025, "mean_absolute_difference_as_percent_of_the_mean_size": 2.3, "mean_absolute_difference_in_changes_between_members_as_percent_of_their_mean_size": 11.1}, "rev-vdW-DF2 against r²SCAN+rVV10": {"on_each_member's_sign": {"agree": 2, "disagree": 0}, "on_each_pair's_order": {"agree": 1, "disagree": 0}, "mean_difference": 0.1, "mean_absolute_difference_as_percent_of_the_mean_size": 9.4, "mean_absolute_difference_in_changes_between_members_as_percent_of_their_mean_size": 0.0}, "CCSD(T) on a cluster against r²SCAN+rVV10": {"on_each_member's_sign": {"agree": 2, "disagree": 0}, "on_each_pair's_order": {"agree": 1, "disagree": 0}, "mean_difference": 0.07, "mean_absolute_difference_as_percent_of_the_mean_size": 6.6, "mean_absolute_difference_in_changes_between_members_as_percent_of_their_mean_size": 22.2}, "RPBE against r²SCAN+rVV10": {"on_each_member's_sign": {"agree": 2, "disagree": 0}, "on_each_pair's_order": {"agree": 1, "disagree": 0}, "mean_difference": 0.32, "mean_absolute_difference_as_percent_of_the_mean_size": 30.0, "mean_absolute_difference_in_changes_between_members_as_percent_of_their_mean_size": 44.4}, "ωB97M-V on a cluster against r²SCAN+rVV10": {"on_each_member's_sign": {"agree": 2, "disagree": 0}, "on_each_pair's_order": {"agree": 1, "disagree": 0}, "mean_difference": 0.04, "mean_absolute_difference_as_percent_of_the_mean_size": 3.8, "mean_absolute_difference_in_changes_between_members_as_percent_of_their_mean_size": 22.2}}}, {"quantity": "the reaction energy, in eV", "methods_and_checks": ["Plane-wave PAW DFT on slabs in VASP 6.6.1, with no zero-point terms. A learned potential proposed the structures, r²SCAN+rVV10 converged them, and any other method is a single point on those. This sort of step missed our check against measurements. Against 4 measured apparent activation energies, of silanes with silica's OH and of water with Al–CH₃, with zero-point terms added, r²SCAN+rVV10 was off by 0.27 eV on average (31% of their mean size), and too low in 2. On the same structures the error was 0.26 eV (30%) in HSE06-D3(BJ), 0.28 eV (33%) in rev-vdW-DF2, 0.48 eV (56%) in RPBE. Of 5 differences over 0.3 eV between those cases, r²SCAN+rVV10 had the right sign in 3, and was off by 0.45 eV (55%) on average. One reference was measured in supercritical CO₂, and one is our slope through two measured rates. No barrier of a metal precursor, or on a nitride, was checked. As a rough test of energies, one molecule's ligand exchanges in r²SCAN+rVV10 released this share of a whole cycle's measured heat, which includes the film's condensation: 72% for Al₂O₃. These checks, and any counts of repeated searches, are from calculations in our DFT code, another code. On our DFT code's structures for 81 cases, VASP's barriers and energies differed from that code's by a mean 0.016 eV in r²SCAN+rVV10 (1.4% of their mean size), by 0.009 eV or less in HSE06-D3(BJ) and RPBE (under 1%), and by 0.031 eV in rev-vdW-DF2 (3%). In the 38 quickest of 64 cases that were repeated whole, r²SCAN+rVV10's values differed by a median 0.013 eV (1%). But three of those searches ended with another path or site, and had values up to fourfold, or 1.5 eV, apart. RPBE has no dispersion term, so can put a state that dispersion binds, as it does a large adsorbed molecule, far too high. The methods' agreement is therefore also counted without it. A value “on a cluster” is a hybrid's on the slab, corrected to the named method on a cluster that is cut from it, and so isn't independent of that hybrid's."], "members": [{"member": "Al", "r²SCAN+rVV10": -1.58, "CCSD(T) on a cluster": -1.56, "HSE06-D3(BJ)": -1.45, "rev-vdW-DF2": -1.43, "RPBE": -1.58, "ωB97M-V on a cluster": -1.53}, {"member": "Ga", "note": "Its own record lists a doubt.", "r²SCAN+rVV10": -0.61, "HSE06-D3(BJ)": -0.52, "rev-vdW-DF2": -0.49, "RPBE": -0.62}], "agreement": {"margin": 0.03, "all methods but CCSD(T) on a cluster and RPBE and ωB97M-V on a cluster": {"on_each_member's_sign": {"agree": 2, "disagree": 0}, "on_each_pair's_order": {"agree": 1, "disagree": 0}}, "all methods": {"on_each_member's_sign": {"agree": 2, "disagree": 0}, "on_each_pair's_order": {"agree": 1, "disagree": 0}}, "HSE06-D3(BJ) against r²SCAN+rVV10": {"on_each_member's_sign": {"agree": 2, "disagree": 0}, "on_each_pair's_order": {"agree": 1, "disagree": 0}, "mean_difference": 0.11, "mean_absolute_difference_as_percent_of_the_mean_size": 10.0, "mean_absolute_difference_in_changes_between_members_as_percent_of_their_mean_size": 4.1}, "rev-vdW-DF2 against r²SCAN+rVV10": {"on_each_member's_sign": {"agree": 2, "disagree": 0}, "on_each_pair's_order": {"agree": 1, "disagree": 0}, "mean_difference": 0.135, "mean_absolute_difference_as_percent_of_the_mean_size": 12.3, "mean_absolute_difference_in_changes_between_members_as_percent_of_their_mean_size": 3.1}, "RPBE against r²SCAN+rVV10": {"on_each_member's_sign": {"agree": 2, "disagree": 0}, "on_each_pair's_order": {"agree": 1, "disagree": 0}, "mean_difference": -0.005, "mean_absolute_difference_as_percent_of_the_mean_size": 0.5, "mean_absolute_difference_in_changes_between_members_as_percent_of_their_mean_size": 1.0}}}]}